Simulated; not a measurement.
{"formula": "SrRu3O12", "space_group": "R3c", "property": "magnetic ground state among collinear orders", "method": {"name": "r²SCAN", "program": "dft", "known_error": "On oxides and halides that come out as metals without a U in our tests, it told rightly whether a magnet has a net moment or is an antiferromagnet in 25 of 44, and gave moments to 32 of 38 that have no magnetic order. Its competing phases and elements may have used one too. Put on one zero, their energies agreed within 0.13 meV per atom in nine of ten, but about one magnetic run in fifty ended in another state."}, "notes": ["The moments are spins alone, and a site's is that within a sphere whose radius is about 0.4 of its atom's shortest bond.", "A label such as O1 counts that element's sites, in the structure's order.", "The polarisation is averaged over about 0.1 eV.", "Without a U, r²SCAN can turn an insulating oxide or halide with moments into a metal.", "r²SCAN can give a metal moments that are too large, or that the real one lacks, and can choose the wrong order."], "caution": "Some of these results are doubtful; see the notes after them.", "structure": {"cell": {"a": 8.785, "c": 28.5}, "sites": [["Sr", "6a", 0, 0, 0], ["Ru", "18b", 0.0139, 0.3632, 0.2738], ["O", "18b", 0.0176, 0.4733, 0.3241], ["O", "18b", 0.0773, 0.2325, 0.5619], ["O", "18b", 0.0867, 0.5354, 0.9501], ["O", "18b", 0.0962, 0.5402, 0.5977]], "relaxed_in": "r²SCAN", "starting_structure": "a calculated one from the Alexandria database"}, "values": {"magnetic_order": "ferromagnetic", "kind_of_order_is_decided_in_this_method": false, "net_moment_μB_per_formula_unit": 2.0, "magnetisation_T": 0.073, "site_moments_μB": {"Ru": 0.25, "O1": 0.07, "O3": 0.05, "O4": 0.08}, "spin_polarisation_at_fermi_level_percent": 100, "whole_band_gap_of_the_insulating_spin_eV": 3.02, "list_of_orders": [{"order": "parallel spins", "energy_meV_per_magnetic_atom": 0}, {"order": "spins opposed in none of the Ru–Ru pairs at 4.74 Å and half at 5.49 Å", "energy_meV_per_magnetic_atom": 3.8}, {"order": "spins opposed in 1/3 of the Ru–Ru pairs at 4.74 Å and 1/3 at 5.49 Å", "energy_meV_per_magnetic_atom": 6.1}, {"order": "spins opposed in 1/3 of the Ru–Ru pairs at 4.74 Å and 2/3 at 5.49 Å", "energy_meV_per_magnetic_atom": 8.0}]}, "ground_state": {"method": "r²SCAN", "program": "dft", "energy_above_hull_meV_per_atom": 127}, "notes_on_the_results": {"notes": ["By their coarse meshes of k-points, the list's energies can be several meV off.", "The magnetic order is undecided, since the lowest states are too close to rank with confidence. One of them has opposed spins and no net moment, and the values are for another.", "This is the lowest state found from 13 collinear starts. The list's distances and energies, per Ru, are from rougher runs with fewer k-points, on the structure relaxed from parallel spins. With the full k-points, and relaxed only where that promised a gain, the best other state lies 3.8 meV per Ru higher. The list leaves out further states, from +8.3 up.", "The ground state's Fermi level lies about 0.2 eV above a gap of about 2.5 eV, with 4 electrons between them for every 32 atoms. It is a half-metal, with its gap in the minority spin."]}}